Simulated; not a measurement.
{"formula": "CaCrF5", "space_group": "C2/c", "property": "surface energy and band edges", "of": {"face": "(1 1 0)", "termination": "Ca, with F at 1.21 Å beneath it as cut"}, "method": {"name": "r²SCAN+U (U = 1 eV on Cr) on a slab", "program": "dft"}, "notes": ["The cut isn't flat, but goes round some atoms.", "The cut breaks 20.4 Ca–F (2.20 to 2.45 Å) bonds per nm², for the two new faces together.", "With a U, the d or f electrons at a face may have several states, and no other was sought.", "The slab is bare and stoichiometric. A learned potential (PET-OMat) chose its cut and starting positions, from which r²SCAN+U relaxed it, with its middle held.", "The remaining notes are on the crystal's structure and ground state.", "In our tests on five chlorides and bromides, the gap in r²SCAN with a U was up to 1.5 eV too narrow. We have tested no fluoride, whose gap may be several eV too narrow.", "r²SCAN+U can choose the wrong magnetic order, or give one to a crystal that really has none."], "caution": "Some of these results are doubtful; see the notes after them.", "structure": {"cell": {"a": 8.966, "b": 6.459, "c": 7.535, "beta": 114.91}, "sites": [["Ca", "4e", 0, 0.4554, 0.25], ["Cr", "4a", 0, 0, 0], ["F", "4e", 0, 0.0755, 0.25], ["F", "8f", 0.0124, 0.2933, 0.9712], ["F", "8f", 0.2299, 0.0219, 0.6186]], "relaxed_in": "r²SCAN+U (U = 1 eV on Cr)", "starting_structure": "a measured one from the Crystallography Open Database", "slab": {"atoms": 42, "thickness_A": 15.2, "surface_cell": {"a": 5.53, "b": 7.53, "gamma": 110.0}}}, "values": {"surface_energy_J_per_m2": null, "ionisation_energy_eV": null, "electron_affinity_eV": null}, "ground_state": {"method": "r²SCAN+U", "program": "dft", "energy_above_hull_meV_per_atom": 7, "magnetic_order": "antiferromagnetic"}, "notes_on_the_results": {"notes": ["More than 3.5 Å below the face, neighbouring atoms move 0.6 Å against each other as the slab relaxes, so it may no longer be a piece of this crystal. So its figures are unreliable, and none is given as a value."], "on_the_method": {"known_error": "None applies, since it gives no value."}}, "run_times": {"this_property": ["The learned potential PET-OMat, first guess at the structure, which DFT may not use (14 atoms): 10 s on 4 vCPUs (Intel Xeon).", "The learned potential PET-OMat, screening and relaxations of candidate slabs, 4 runs: from 1.8 min (at most 96 atoms, 1 face) to 6.0 min (at most 96 atoms, 14 faces) on 16 vCPUs, summing to 15 min.", "r²SCAN+U relaxation in a fixed cell (56 atoms, 6 k-points, spin-polarised, cell with vacuum, 5 steps): 44 s on 16 vCPUs (AMD EPYC).", "r²SCAN+U single point (56 atoms, 8 k-points, spin-polarised, cell with vacuum): 49 s on 16 vCPUs (AMD EPYC).", "r²SCAN+U single point (14 atoms, 64 k-points, spin-polarised): 33 s on 4 vCPUs (Intel Xeon Platinum 8488C).", "r²SCAN+U relaxation in a fixed cell, 4 runs (spin-polarised, cell with vacuum): from 41 s (42 atoms, 9 k-points, 5 steps) to 2.3 min (84 atoms, 6 k-points, 8 steps) on 16 vCPUs (AMD EPYC), summing to 5.6 min.", "r²SCAN+U single point, 8 runs (spin-polarised): from 9 s (14 atoms, 60 k-points) to 2.1 min (84 atoms, 12 k-points, cell with vacuum) on 16 vCPUs (AMD EPYC), summing to 6.7 min.", "r²SCAN+U single point with band energies, 2 runs (84 atoms, spin-polarised, cell with vacuum): 3.0 min (8 k-points, bands at 22 k-points) and 4.6 min (12 k-points, bands at 20 k-points) on 16 vCPUs (AMD EPYC).", "r²SCAN+U single point with band energies, 2 runs (14 atoms, bands at 1 k-point, spin-polarised): 14 s (32 k-points) and 17 s (45 k-points) on 4 vCPUs (AMD EPYC).", "HSE06 single point with band energies (14 atoms, 32 k-points, bands at 1 k-point, spin-polarised): 23 s on 16 vCPUs (AMD EPYC).", "HSE06 single point, 2 runs (56 atoms, spin-polarised, cell with vacuum): 2.6 min (4 k-points) and 4.1 min (6 k-points) on 16 vCPUs (AMD EPYC).", "Together these used 12 vCPU-hours.", "These runs were for 3 cuts of its faces together."]}}